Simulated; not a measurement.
{"formula": "Mg2IrCu", "space_group": "Fm-3m", "property": "optical response and colour of a metal", "method": {"name": "r²SCAN", "program": "dft", "known_error": "In our tests on 21 metals, its reflectance near 633 nm missed the measured one by 4 percentage points in the median, but by 19 to 28 in copper, TiN and AuAl₂, and in an earlier test by 38 in VN."}, "notes": ["The spectrum is that of independent particles, without local fields or spin–orbit coupling. The free electrons' damping isn't calculated, but taken as 0.1 eV. The transitions between bands are smeared by 0.1 eV, and their lifetimes, which would smooth peaks and dips, are left out.", "A reflectance is a flat surface's at normal incidence, and the colour is that of its mirror reflection in daylight. They and ε are means over polarisations. The film is free-standing and has that mean ε, and the sunlight is AM1.5G. The sphere is far smaller than the wavelength, and a value for a range is a mean over photon energy.", "r²SCAN puts the filled d bands of Cu too high, so any transitions from them begin too low, in a true metal by some tenths of an eV.", "The lowest plasmon is taken as the first energy at which ε₁ rises through zero with an ε₂ under 2, or under 5 if that zero is sharp. The strongest peak of energy loss can lie far higher. Over 8 eV ε₁ often grazes zero, so the plasmon can be many eV wide, and another zero could have counted. Its energy hasn't been tested against measurement."], "structure": {"cell": {"a": 6.189}, "sites": [["Mg", "8c", 0.25, 0.25, 0.25], ["Ir", "4a", 0, 0, 0], ["Cu", "4b", 0.5, 0.5, 0.5]], "relaxed_in": "r²SCAN", "starting_structure": "a calculated one from the Alexandria database"}, "values": {"unscreened_plasma_energy_of_free_electrons_eV": 6.34, "lowest_plasmon_eV": 15.06, "interband_onset_eV": null, "reflectance_percent": {"450 nm": 55, "550 nm": 65, "633 nm": 69, "650 nm": 69}, "permittivity_at_633_nm": {"ε1": -13, "ε2": 15}, "interband_ε2": {"0.5 eV": 85, "0.75 eV": 45, "1 eV": 31, "1.25 eV": 27, "1.5 eV": 18, "2 eV": 14, "3 eV": 8.8, "5 eV": 4.9}, "plasmonic_quality_−ε1/ε2_at_633_nm": 0.84, "colour_CIELAB": {"L*": 85, "a*": 0, "b*": 9, "C*": 9}, "sunlight_absorbed_by_an_opaque_piece_percent": 28, "daylight_through_a_10_nm_film_percent": 32, "absorption_of_a_small_sphere_in_water_um2_per_um3": {"400 to 700 nm": 23, "700 to 1350 nm": 3.8}, "mean_interband_ε2_from_800_to_2500_nm": 38}, "ground_state": {"method": "r²SCAN", "program": "dft", "energy_above_hull_meV_per_atom": 34, "magnetic_order": "none"}, "notes_on_the_results": {"notes": ["The mean ε₁ first rises through zero at 6.20 eV, but with an ε₂ of 2.6 that is too damped to count as a plasmon. With such a loss a zero counts only if its width is under a fifth of its energy, and this one's width is 1.77 eV. The lowest zero that is sharp, or has little loss, is the plasmon at 15.06 eV.", "Up to 8 eV, the mean ε₂ of the transitions between bands has a local peak of 4.2 at 7.3 eV. It is already over 1 at 0.3 eV, the lowest energy that is looked at, so no onset is given. A clear window, in which it stays under 1 just above the plasmon, is looked for only where the plasmon lies under 5 eV.", "The absorption of a small sphere of it in water has no strong, clear peak between 0.5 and 5 eV, but rises to 106 μm² per μm³ by 5 eV. The sphere's plasmon needs ε₁ near −3.5 and a small ε₂."]}, "run_times": {"this_property": ["r²SCAN single point with independent-particle optics (4 atoms, 1,024 k-points, 54 bands, k·p interpolation between the k-points): 20 s on 4 vCPUs (AMD EPYC)."]}}